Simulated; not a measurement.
{"material": "amorphous SiO₂/largely crystalline HfO₂ with an oxide layer of 50% Gd and 50% Nb", "family": "dipole layers between amorphous silica and largely crystalline hafnia", "design": {"dopant": "Nb", "codopant": "Gd", "share": 50}, "added_cations_1e14_per_cm2": {"Gd": 3.63, "Nb": 3.63}, "method": "Learned potentials made this structure. NEP89 quenched the two films, and PET-MAD relaxed them, and then, with every mass set to 25 u, melted the middle of the stack at 5000 K, held it at 3200 K for 4.5 ps, cooled it to 1400 K in 9 ps and then to 100 K, and relaxed it. r²SCAN in VASP at 420 eV (PAW, Γ point, dipole correction) then relaxed it for up to 12 steps, towards 0.12 eV/Å. Atoms tagged 0 stayed where the potentials put them, and those tagged 2 moved as one body. A threshold shift is the vacuum step of a blank, which is the same stack with a layer of HfO₂, less this stack's. The learned potential is poor for open 4f shells, so it melted Y in place of Gd, and only the DFT relaxation tells the two apart. There Gd is trivalent, with its 4f electrons held in the core, so their levels are left out of the gap. Our DFT code has no PAW file of Eu, Gd or Yb with 4f in the core, so VASP calculated these cells. The undoped ones are our DFT code's.", "check_against_measurements": "This method missed its check: for six elements, differences between mean shifts were 0.32 V off, where 0.25 was allowed and predicting no change gives 0.44. That supports a large change's direction, and not its size. The other quantities are unchecked. Measured with Gd alone, in other stacks: about −0.35 V from a cap of unknown dose, though +0.11 V without the gate's silicon overlayer (Caraveo-Frescas et al., Applied Physics Letters, 2012). No measured shift was compared for Nb.", "limits": "There is no silicon channel, gate metal or fixed charge, and the layer was put at the interface by hand. The potentials have no explicit long-range electrostatics. PET-MAD's energies favour large dipoles more than r²SCAN's do, so it probably exaggerates differences between layers. The slab's free faces can set its gap. The melt's height is fixed by an assumed volume for each oxide, which the added thickness mostly repeats.", "note": "This is one small glass. Its step scatters from glass to glass by 0.6 to 1.2 V, depending on the layer, so only the mean of many is a prediction. A state's shares are of its weight inside VASP's PAW spheres, and another division would give other shares.", "zero_of_the_shifts": "The blank only adds HfO₂ to HfO₂, which should shift nothing, yet its vacuum step lies 0.26 ± 0.05 V from that of the stack with no layer, for an unknown cause. So the zero of these shifts is unsure by about that much, and those from the blank were mostly more negative than the measured ones. This layer's mean shift is negative from the blank and positive from the stack with no layer, so the calculation doesn't show which way it moves a threshold.", "threshold_shift_of_all_cells_V": {"mean": -0.213, "standard_error": 0.074, "cells": 127, "mean_from_the_stack_with_no_layer": 0.05}, "r2SCAN": {"vacuum_step_hafnia_less_silica_eV": -1.91, "slab_gap_eV": 2.873, "highest_filled_state_shares": {"O": 0.97, "Si": 0.01, "Hf": 0.0, "Gd": 0.03, "Nb": 0.0}, "lowest_empty_state_shares": {"O": 0.15, "Si": 0.01, "Hf": 0.01, "Gd": 0.01, "Nb": 0.83}, "threshold_shift_V": 0.266, "largest_force_left_eV_per_angstrom": 0.297, "dopants": {"Gd": {"effective_coordination_number": 5.01, "oxygen_bond_angstrom": 2.272, "share_of_its_oxygens_on_Si": 0.39, "share_of_its_oxygens_on_Hf": 0.56}, "Nb": {"effective_coordination_number": 4.81, "oxygen_bond_angstrom": 1.948, "share_of_its_oxygens_on_Si": 0.44, "share_of_its_oxygens_on_Hf": 0.31}}, "Si_O_Si_bridges": 40, "oxygens_on_one_Si": 16, "O_O_bonds": 0}, "structure_from_the_learned_potentials": {"cell_angstrom": [10.5, 10.5, 30.0], "elements": "O O O O O O Si Si Si O O O Si O Si Si Si Si O O O O O Si O O O Si O O Si O O O Si O O O Si O O Si O O O O O Si Si O Si O O O O O Si O O Si O Si O Si Si Si O O Si O O O O Hf Hf O Hf Hf O O Hf O O O Hf O O O O O O O Hf O Hf O O O O O Hf Hf O O O Hf Hf Hf O Hf O Hf O O O Hf O Hf O O O O O Hf O O O O O Hf O O Hf O Hf O O O Hf O O Hf Hf O O Gd O Gd O O O O O O O Gd O O O Nb Gd Nb Nb O Nb O O O", "tags": "110011000000110100011000011101011011011011000001000010111000010101010111122221121222212121222121212221222112111121121212212111122212111111112212111111111111111111111111", "positions_angstrom": [[5.811, 9.657, 17.078], [0.219, 6.216, 12.094], [2.245, 6.961, 6.152], [9.739, 0.756, 5.366], [0.031, 0.081, 13.734], [6.651, 10.258, 10.509], [4.377, 3.445, 6.934], [8.325, 4.834, 6.714], [2.793, 5.748, 7.081], [3.972, 4.904, 6.301], [1.731, 2.239, 9.004], [9.006, 8.667, 5.693], [5.401, 4.623, 13.775], [4.684, 8.846, 14.688], [6.05, 4.673, 8.942], [7.261, 9.713, 11.882], [5.438, 9.182, 6.77], [8.047, 7.608, 6.49], [8.058, 1.578, 7.136], [2.435, 2.829, 11.49], [3.922, 7.705, 10.758], [2.16, 9.079, 7.903], [0.265, 2.458, 6.942], [9.608, 6.411, 8.725], [4.755, 3.789, 8.494], [7.013, 4.024, 10.047], [0.648, 6.454, 14.593], [9.789, 0.737, 12.422], [3.973, 8.956, 6.094], [6.169, 5.246, 12.401], [6.451, 1.424, 7.014], [6.604, 2.682, 12.145], [0.357, 1.328, 11.296], [10.213, 9.863, 7.573], [9.876, 5.107, 11.298], [0.253, 3.922, 10.593], [1.187, 9.284, 5.495], [5.585, 6.085, 9.548], [3.119, 4.157, 12.087], [9.506, 5.06, 7.827], [9.188, 6.047, 10.199], [1.108, 2.087, 17.35], [5.422, 9.258, 8.413], [1.712, 4.614, 7.552], [3.032, 2.526, 6.82], [6.487, 8.022, 6.364], [5.645, 2.652, 6.302], [4.025, 6.38, 9.86], [9.346, 2.083, 6.276], [3.34, 6.514, 8.393], [2.411, 8.58, 6.367], [6.914, 4.845, 7.561], [4.76, 5.921, 14.432], [8.411, 7.38, 8.099], [0.774, 9.381, 10.045], [8.856, 10.058, 11.81], [1.152, 2.554, 10.539], [0.404, 7.352, 8.496], [8.251, 6.157, 5.777], [1.647, 2.975, 7.575], [6.047, 0.08, 6.21], [1.428, 6.452, 13.132], [5.942, 1.275, 8.547], [7.128, 4.129, 11.638], [10.173, 9.781, 5.952], [5.435, 0.007, 9.476], [8.738, 3.546, 5.792], [4.044, 0.105, 10.273], [0.667, 8.96, 8.516], [3.524, 5.143, 10.841], [2.359, 7.741, 12.888], [2.197, 5.034, 13.08], [5.551, 6.748, 20.823], [2.103, 4.36, 23.102], [9.1, 4.354, 23.108], [0.351, 0.218, 22.81], [0.356, 6.943, 24.203], [7.375, 7.879, 20.567], [5.606, 9.291, 20.843], [7.354, 5.469, 22.823], [9.145, 0.13, 19.246], [7.354, 0.22, 22.817], [5.605, 5.799, 24.634], [0.335, 2.94, 22.619], [3.852, 1.69, 24.203], [9.254, 6.901, 20.436], [2.101, 0.55, 24.62], [5.612, 4.053, 21.018], [5.6, 2.988, 24.588], [3.768, 9.048, 18.819], [2.111, 8.243, 24.566], [3.87, 8.192, 22.615], [0.347, 1.691, 24.202], [6.661, 0.109, 13.162], [3.861, 6.945, 24.203], [1.902, 3.468, 17.47], [9.107, 8.24, 24.58], [0.581, 9.002, 15.842], [2.107, 5.803, 24.626], [2.094, 2.99, 24.569], [5.606, 9.605, 23.099], [0.395, 8.054, 20.576], [9.103, 0.545, 24.628], [3.855, 0.22, 22.808], [5.611, 8.241, 24.578], [7.388, 2.638, 20.504], [5.708, 0.064, 19.235], [5.606, 4.354, 23.111], [7.182, 6.627, 18.933], [3.892, 2.59, 20.509], [2.215, 4.061, 20.857], [5.625, 5.261, 19.388], [5.597, 0.545, 24.626], [2.012, 1.548, 20.505], [1.935, 6.782, 20.173], [7.35, 1.691, 24.21], [0.059, 1.827, 18.641], [9.102, 9.604, 23.101], [9.19, 10.088, 17.235], [9.109, 5.798, 24.632], [3.86, 2.941, 22.622], [0.382, 4.523, 19.165], [3.858, 5.467, 22.818], [2.284, 0.015, 19.193], [7.488, 9.147, 18.988], [5.677, 1.513, 20.787], [4.03, 1.119, 19.019], [9.093, 2.988, 24.586], [7.348, 2.938, 22.625], [2.104, 9.609, 23.095], [8.152, 0.899, 15.227], [0.352, 5.466, 22.817], [3.787, 7.8, 20.45], [9.2, 1.578, 20.703], [0.327, 2.918, 20.477], [9.035, 4.07, 20.956], [5.952, 6.946, 16.782], [9.277, 6.875, 17.133], [2.314, 5.028, 18.848], [4.015, 6.433, 18.757], [0.35, 8.191, 22.618], [7.358, 6.945, 24.21], [7.461, 8.054, 17.203], [7.36, 8.189, 22.62], [4.054, 3.931, 18.992], [4.106, 7.794, 16.851], [8.87, 1.926, 13.031], [2.53, 9.378, 11.116], [1.952, 0.703, 17.355], [6.759, 8.252, 12.272], [8.642, 4.462, 12.108], [0.444, 9.442, 19.127], [7.183, 3.964, 18.951], [7.64, 8.785, 15.322], [2.23, 9.249, 20.99], [4.909, 7.429, 12.863], [9.062, 9.378, 20.972], [7.376, 1.182, 18.956], [5.674, 1.27, 15.04], [0.42, 7.262, 16.241], [8.924, 5.286, 19.001], [6.121, 9.945, 15.152], [9.848, 0.264, 15.598], [6.53, 3.733, 14.546], [7.091, 2.006, 13.857], [1.898, 6.674, 17.22], [0.143, 1.906, 16.02], [4.287, 3.65, 13.084]]}, "structure_after_r2SCAN": {"cell_angstrom": [10.5, 10.5, 30.0], "elements": "O O O O O O Si Si Si O O O Si O Si Si Si Si O O O O O Si O O O Si O O Si O O O Si O O O Si O O Si O O O O O Si Si O Si O O O O O Si O O Si O Si O Si Si Si O O Si O O O O Hf Hf O Hf Hf O O Hf O O O Hf O O O O O O O Hf O Hf O O O O O Hf Hf O O O Hf Hf Hf O Hf O Hf O O O Hf O Hf O O O O O Hf O O O O O Hf O O Hf O Hf O O O Hf O O Hf Hf O O Gd O Gd O O O O O O O Gd O O O Nb Gd Nb Nb O Nb O O O", "tags": "110011000000110100011000011101011011011011000001000010111000010101010111122221121222212121222121212221222112111121121212212111122212111111112212111111111111111111111111", "positions_angstrom": [[6.93, 9.344, 17.026], [0.406, 6.221, 12.201], [2.245, 6.961, 6.152], [9.739, 0.756, 5.366], [0.42, -0.218, 13.41], [6.676, 10.311, 10.507], [4.377, 3.445, 6.934], [8.325, 4.834, 6.714], [2.793, 5.748, 7.081], [3.972, 4.904, 6.301], [1.731, 2.239, 9.004], [9.006, 8.667, 5.693], [5.686, 4.562, 13.857], [5.507, 8.622, 14.665], [6.05, 4.673, 8.942], [7.498, 9.758, 11.754], [5.438, 9.182, 6.77], [8.047, 7.608, 6.49], [8.058, 1.578, 7.136], [2.762, 2.851, 11.366], [4.043, 7.826, 10.682], [2.16, 9.079, 7.903], [0.265, 2.458, 6.942], [9.608, 6.411, 8.725], [4.755, 3.789, 8.494], [6.992, 4.056, 10.099], [1.163, 6.331, 14.693], [10.097, 0.638, 12.27], [3.973, 8.956, 6.094], [6.421, 5.246, 12.49], [6.451, 1.424, 7.014], [6.931, 2.653, 12.251], [0.727, 1.276, 11.266], [10.213, 9.863, 7.573], [10.088, 5.131, 11.344], [0.49, 3.94, 10.694], [1.187, 9.284, 5.495], [5.656, 6.142, 9.468], [3.391, 4.15, 12.06], [9.506, 5.06, 7.827], [9.361, 6.036, 10.237], [2.181, 1.625, 17.15], [5.422, 9.258, 8.413], [1.712, 4.614, 7.552], [3.032, 2.526, 6.82], [6.487, 8.022, 6.364], [5.645, 2.652, 6.302], [4.116, 6.484, 9.816], [9.346, 2.083, 6.276], [3.34, 6.514, 8.393], [2.411, 8.58, 6.367], [6.914, 4.845, 7.561], [5.056, 5.858, 14.577], [8.411, 7.38, 8.099], [0.816, 9.354, 10.054], [9.067, 10.123, 11.537], [1.389, 2.583, 10.553], [0.404, 7.352, 8.496], [8.251, 6.157, 5.777], [1.647, 2.975, 7.575], [6.047, 0.08, 6.21], [1.713, 6.356, 13.148], [5.942, 1.275, 8.547], [7.325, 4.103, 11.666], [10.173, 9.781, 5.952], [5.441, 0.013, 9.474], [8.738, 3.546, 5.792], [4.066, 0.144, 10.29], [0.667, 8.96, 8.516], [3.774, 5.265, 10.916], [2.683, 7.607, 12.866], [2.377, 4.89, 13.048], [6.687, 6.235, 20.632], [3.291, 3.801, 22.893], [10.288, 3.794, 22.899], [1.539, -0.341, 22.601], [1.544, 6.384, 23.994], [8.501, 7.349, 20.354], [6.768, 8.772, 20.683], [8.542, 4.91, 22.614], [10.308, -0.336, 19.109], [8.542, -0.339, 22.608], [6.794, 5.24, 24.425], [1.524, 2.381, 22.41], [5.04, 1.131, 23.994], [10.383, 6.42, 20.194], [3.289, -0.009, 24.411], [6.794, 3.54, 20.828], [6.788, 2.429, 24.378], [4.894, 8.545, 18.653], [3.299, 7.684, 24.357], [5.058, 7.633, 22.406], [1.535, 1.132, 23.993], [7.133, 0.12, 13.15], [5.049, 6.386, 23.993], [2.945, 3.034, 17.281], [10.295, 7.681, 24.371], [1.588, 8.929, 15.619], [3.295, 5.244, 24.417], [3.283, 2.431, 24.36], [6.794, 9.046, 22.889], [1.543, 7.558, 20.361], [10.291, -0.014, 24.419], [5.044, -0.339, 22.599], [6.799, 7.682, 24.369], [8.564, 2.173, 20.318], [6.895, -0.396, 19.135], [6.794, 3.795, 22.902], [8.232, 6.184, 18.686], [5.041, 2.084, 20.319], [3.393, 3.548, 20.673], [6.761, 4.763, 19.209], [6.786, -0.014, 24.417], [3.14, 1.068, 20.246], [3.102, 6.292, 20.001], [8.538, 1.132, 24.001], [1.123, 1.388, 18.441], [10.29, 9.045, 22.892], [10.095, 9.679, 17.08], [10.297, 5.239, 24.423], [5.048, 2.382, 22.413], [1.547, 4.093, 19.063], [5.046, 4.908, 22.609], [3.461, -0.485, 18.98], [8.632, 8.703, 18.878], [6.849, 1.034, 20.627], [5.197, 0.602, 18.89], [10.282, 2.429, 24.377], [8.536, 2.379, 22.416], [3.292, 9.05, 22.886], [8.892, 0.912, 15.217], [1.541, 4.907, 22.608], [4.93, 7.298, 20.246], [10.38, 1.085, 20.556], [1.478, 2.436, 20.281], [10.184, 3.576, 20.744], [7.172, 6.683, 16.399], [10.325, 6.715, 17.127], [3.452, 4.542, 18.663], [5.17, 5.92, 18.537], [1.538, 7.632, 22.408], [8.547, 6.386, 24.0], [8.562, 7.827, 16.986], [8.548, 7.63, 22.411], [5.186, 3.437, 18.828], [5.161, 7.223, 16.559], [9.305, 1.876, 12.952], [2.546, 9.447, 11.205], [3.123, 0.32, 17.22], [7.032, 8.286, 12.166], [8.839, 4.454, 12.105], [1.595, 8.898, 18.828], [8.321, 3.496, 18.765], [8.682, 8.774, 15.098], [3.358, 8.75, 20.785], [5.2, 7.338, 12.708], [10.301, 8.874, 20.779], [8.561, 0.716, 18.836], [6.372, 1.073, 15.246], [1.452, 7.228, 16.287], [10.068, 4.835, 18.692], [6.967, 9.744, 15.102], [10.53, -0.047, 15.386], [6.805, 3.68, 14.634], [7.583, 1.966, 13.957], [2.929, 6.346, 17.099], [1.178, 1.4, 15.842], [4.562, 3.669, 13.077]]}, "run_times": ["melt and quench of 2 cells with the learned potential PET-MAD, 64 runs (168 atoms): 2,176 to 6,065 s each on 4 vCPUs (AMD EPYC, Intel Xeon).", "r²SCAN relaxation in VASP, 128 runs (168 atoms): 936 to 8,833 s each on 16 vCPUs (AMD EPYC, Intel Xeon).", "HSE06 single point in VASP, 4 runs (168 atoms): 1,689 to 2,091 s each on 16 vCPUs (AMD EPYC)."]}